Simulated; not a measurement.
{"formula": "TiRuIr2", "space_group": "P4/mmm", "property": "Mössbauer parameters", "of": {"nucleus": "193Ir"}, "method": {"name": "r²SCAN", "program": "dft", "known_error": "These runs use's own PAW data, which differ from the ground state's."}, "notes": ["Spin–orbit coupling is left out, which can move the gradients at and beside Ir. In our tests it moved some heavy elements' by next to nothing, and Bi's in Bi₂Se₃ by over half."], "structure": {"cell": {"a": 3.849, "c": 3.831}, "sites": [["Ti", "1a", 0, 0, 0], ["Ru", "1c", 0.5, 0.5, 0], ["Ir", "2e", 0, 0.5, 0.5]], "relaxed_in": "r²SCAN", "starting_structure": "a calculated one from the Alexandria database"}, "values": {"sites": {"Ir": {"isomer_shift_mm_per_s": 1.1, "quadrupole_splitting_mm_per_s": 1.09, "Vzz_1e21_V_per_m2": 6.51, "asymmetry": 0.74, "Vzz_axis": "along c"}}}, "ground_state": {"method": "r²SCAN", "program": "dft", "energy_above_hull_meV_per_atom": 53, "magnetic_order": "none"}, "notes_on_the_results": {"notes": ["The parameters are for atoms at rest. Velocities are for the γ ray of 73 keV. The splitting has the sign of eQVzz, for the ground level's tabulated quadrupole moment Q of +751 mb (Stone, IAEA, INDC(NDS)-0833, 2021).", "By Löwdin's projections in the DFT code, Ir's d orbitals hold 7.90 electrons, and dxy + dx²−y² − (dxz + dyz)/2 − dz² is −0.05, with z along the axis of Vzz. These counts move charge from anions to cations, so they compare only between sites with like neighbours, and to about 0.03 electron. A positive imbalance makes Vzz more positive, but uneven p orbitals, which aren't counted, often outweigh it.", "The isomer shift is against Ir metal, from the density at the nucleus by a straight line that is fitted to the measured shifts of 7 sites. So few sites make the known error itself unsure, and five of them are complex ions, which we calculated in salts of our own choice."]}, "run_times": {"this_property": ["r²SCAN single point with electric field gradients (4 atoms, 17,640 k-points): 94 s on 4 vCPUs (Intel Xeon).", "r²SCAN single point with electric field gradients on a coarser k-mesh as a check (4 atoms, 6,750 k-points): 64 s on 4 vCPUs (Intel Xeon).", "r²SCAN single point (4 atoms, 3,456 k-points): 35 s on 4 vCPUs (Intel Xeon).", "Together these used 13 vCPU-minutes."]}}